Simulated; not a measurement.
{"formula": "Rb2Pb2BiSb", "space_group": "P3m1", "property": "effective masses", "method": {"name": "r²SCAN+rVV10 without spin–orbit coupling or phonons, as the bare bands' conductivity masses, averaged over each edge's carriers at 300 K", "program": "The DFT code and BoltzTraP2 26.3.1", "known_error": "In our tests on two lead chalcogenides, of whose gaps spin–orbit coupling takes much, masses without it were about four times the measured ones or more."}, "notes": ["A carrier's mass is the harmonic mean over directions.", "The distance to the next band is the least at one k-point, among the states within 0.1 eV of the edge.", "Coordinates of k are in the reciprocal axes of the conventional cell.", "The remaining notes are on the crystal's structure and ground state.", "Without spin–orbit coupling, the gap in r²SCAN+rVV10 of a compound of Pb, Bi or Po can be far wider than the real one, as it is in PbTe and Bi₂Te₃.", "With spin–orbit coupling a gap in r²SCAN+rVV10 is usually too narrow, so it needn't be nearer the real one than the gap without."], "caution": "Some of these results are doubtful; see the notes after them.", "values": {"electron_mass_mₑ": 0.37, "electron_masses_by_direction_mₑ": {"in the ab plane": 0.26, "along c": 1.9}, "electron_density_of_states_mass_mₑ": 0.85, "effective_density_of_conduction_states_at_300_K_per_cm3": 2e+19, "conduction_bottom_at": "Γ", "distance_to_the_next_conduction_band_eV": 0.16, "hole_mass_mₑ": 0.35, "hole_masses_by_direction_mₑ": {"in the ab plane": 0.4, "along c": 0.28}, "hole_density_of_states_mass_mₑ": 1.1, "effective_density_of_valence_states_at_300_K_per_cm3": 3e+19, "valence_top_at": "near k = (0.07, 0.04, 0)", "distance_to_the_next_valence_band_eV": 0.29}, "structure": {"cell": {"a": 4.618, "c": 13.178}, "sites": [["Rb", "1a", 0, 0, 0], ["Rb", "1b", "1/3", "2/3", 0.4944], ["Pb", "1c", "2/3", "1/3", 0.2913], ["Pb", "1c", "2/3", "1/3", 0.7956], ["Bi", "1a", 0, 0, 0.6821], ["Sb", "1b", "1/3", "2/3", 0.1841]], "relaxed_in": "r²SCAN+rVV10", "starting_structure": "a calculated one from the Open Quantum Materials Database"}, "ground_state": {"method": "r²SCAN+rVV10", "program": "dft", "energy_above_hull_meV_per_atom": 16, "magnetic_order": "none"}, "notes_on_the_results": {"notes": ["Spin–orbit coupling, which is left out, takes much of HSE06's gap, so the real masses may be far from these, and even several times lighter.", "With spin–orbit coupling HSE06 leaves little or no gap, so the real crystal may be a semimetal without these band edges."]}, "run_times": {"this_property": ["r²SCAN+rVV10 single point with band energies, 2 runs (6 atoms, 144 k-points): 7 s (bands at 1 k-point) and 21 s (bands at 31 k-points) on 4 vCPUs (Intel Xeon).", "r²SCAN+rVV10 single point with band energies, 5 runs (6 atoms, 144 k-points): from 9 s (bands at 257 k-points) to 25 s (bands at 252 k-points) on 16 vCPUs, summing to 70 s.", "BoltzTraP2, band interpolation and Boltzmann transport (6 atoms, 4 bands, 636 irreducible k-points): 29 s on 4 vCPUs (AMD EPYC).", "Together these used 22 vCPU-minutes."]}}